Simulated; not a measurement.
{"formula": "Y2MgRu5Si2", "space_group": "P4/mbm", "property": "optical response and colour of a metal", "method": {"name": "r²SCAN", "program": "dft", "known_error": "In our tests on 21 metals, its reflectance near 633 nm missed the measured one by 4 percentage points in the median, but by 19 to 28 in copper, TiN and AuAl₂, and in an earlier test by 38 in VN."}, "notes": ["The spectrum is that of independent particles, without local fields or spin–orbit coupling. The free electrons' damping isn't calculated, but taken as 0.1 eV. The transitions between bands are smeared by 0.1 eV, and their lifetimes, which would smooth peaks and dips, are left out.", "A reflectance is a flat surface's at normal incidence, and the colour is that of its mirror reflection in daylight. They and ε are means over polarisations. The film is free-standing and has that mean ε, and the sunlight is AM1.5G. The sphere is far smaller than the wavelength, and a value for a range is a mean over photon energy. The dip is the lowest clear local minimum from 390 to 750 nm, and its place is only rough.", "The lowest plasmon is taken as the first energy at which ε₁ rises through zero with an ε₂ under 2, or under 5 if that zero is sharp. The strongest peak of energy loss can lie far higher. Over 8 eV ε₁ often grazes zero, so the plasmon can be many eV wide, and another zero could have counted. Its energy hasn't been tested against measurement."], "values": {"unscreened_plasma_energy_of_free_electrons_eV": 3.3, "least_unscreened_plasma_energy_over_polarisations_eV": 2.55, "polarisation_of_plasmon_and_onset": "along c", "lowest_plasmon_eV": 18.33, "interband_onset_eV": null, "reflectance_percent": {"450 nm": 45, "550 nm": 44, "633 nm": 42, "650 nm": 42}, "permittivity_at_633_nm": {"ε1": 5.2, "ε2": 14}, "dip_in_reflectance": {"wavelength_nm": 670, "reflectance_percent": 42}, "interband_ε2": {"0.5 eV": 67, "0.75 eV": 50, "1 eV": 25, "1.25 eV": 17, "1.5 eV": 17, "2 eV": 14, "3 eV": 14, "5 eV": 9.8}, "colour_CIELAB": {"L*": 72, "a*": -1, "b*": -1, "C*": 2}, "sunlight_absorbed_by_an_opaque_piece_percent": 47, "daylight_through_a_10_nm_film_percent": 30, "width_of_hyperbolic_range_eV": 0.0, "absorption_of_a_small_sphere_in_water_um2_per_um3": {"400 to 700 nm": 15, "700 to 1350 nm": 7.9}, "mean_interband_ε2_from_800_to_2500_nm": 32}, "structure": {"cell": {"a": 9.953, "c": 3.279}, "sites": [["Y", "4g", 0.1728, 0.6728, 0], ["Mg", "2a", 0, 0, 0], ["Ru", "2c", 0, 0.5, 0.5], ["Ru", "8j", 0.0696, 0.2127, 0.5], ["Si", "4g", 0.3728, 0.8728, 0]], "relaxed_in": "r²SCAN", "starting_structure": "a calculated one from the Alexandria database"}, "ground_state": {"method": "r²SCAN", "program": "dft", "energy_above_hull_meV_per_atom": 71, "magnetic_order": "none"}, "notes_on_the_results": {"notes": ["The free electrons' plasma energy is 3.30 eV (2.6 across c and 4.4 along c). The plasmon is given for light polarised along c, where the crystal conducts best. That polarisation's ε₁ first rises through zero at 1.24 eV, but with an ε₂ of 18 that is too damped to count as a plasmon. The lowest zero that is sharp, or has little loss, is the plasmon at 18.33 eV.", "Up to 8 eV, the mean ε₂ of the transitions between bands has a local peak of 15 at 2.2 eV. For light polarised along c, the ε₂ of the transitions between bands is already over 1 at 0.3 eV, the lowest energy that is looked at, so no onset is given. A clear window, in which it stays under 1 just above the plasmon, is looked for only where the plasmon lies under 5 eV.", "At 633 nm, depending on the polarisation, it reflects 40% across c and 48% along c, a contrast of 9 points by the unrounded values.", "Between 0.5 and 5 eV, a small sphere of it in water absorbs with its most prominent peak at 1.74 eV, where its cross-section for each volume is 14 μm² per μm³ and ε is −1.0 + 10i for the polarisation that absorbs most. By 5 eV that cross-section has risen further, to 52. The sphere's plasmon needs ε₁ near −3.5 and a small ε₂.", "From 4.22 eV to 4.97 eV, ε₁ is negative for one polarisation and positive for another, and that is the widest of several such stretches. But to count as hyperbolic it has to be larger in size than ε₂ in both, and no such range is 0.05 eV wide. Within that stretch it comes nearest at 4.64 eV, where ε is 2.6 + 11i across c and −2.4 + 9.9i along c."]}, "run_times": {"this_property": ["r²SCAN single point with independent-particle optics (20 atoms, 180 k-points, 90-point k-mesh for the optics, 291 bands, k·p interpolation between the k-points): 3.6 min on 4 vCPUs (Intel Xeon)."]}}